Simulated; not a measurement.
{"formula": "Pd4Ag3Au4", "space_group": "Immm", "property": "optical response and colour of a metal", "method": {"name": "r²SCAN", "program": "dft", "known_error": "In our tests on 21 metals, its reflectance near 633 nm missed the measured one by 4 percentage points in the median, but by 19 to 28 in copper, TiN and AuAl₂, and in an earlier test by 38 in VN."}, "notes": ["The spectrum is that of independent particles, without local fields or spin–orbit coupling. The free electrons' damping isn't calculated, but taken as 0.1 eV. The transitions between bands are smeared by 0.1 eV, and their lifetimes, which would smooth peaks and dips, are left out.", "A reflectance is a flat surface's at normal incidence, and the colour is that of its mirror reflection in daylight. They and ε are means over polarisations. The film is free-standing and has that mean ε, and the sunlight is AM1.5G. The sphere is far smaller than the wavelength, and a value for a range is a mean over photon energy.", "r²SCAN puts the filled d bands of Ag and Au too high, so any transitions from them begin too low, in a true metal by some tenths of an eV.", "The lowest plasmon is taken as the first energy at which ε₁ rises through zero with an ε₂ under 2, or under 5 if that zero is sharp."], "structure": {"cell": {"a": 2.816, "b": 4.701, "c": 27.651}, "sites": [["Pd", "4i", 0, 0, 0.0879], ["Pd", "4i", 0, 0, 0.2644], ["Ag", "2b", 0, 0.5, 0.5], ["Ag", "4j", 0.5, 0, 0.3541], ["Au", "4i", 0, 0, 0.445], ["Au", "4j", 0.5, 0, 0.1773]], "relaxed_in": "r²SCAN", "starting_structure": "a calculated one from the Alexandria database"}, "values": {"unscreened_plasma_energy_of_free_electrons_eV": 5.56, "least_unscreened_plasma_energy_over_polarisations_eV": 4.72, "polarisation_of_plasmon_and_onset": "along a", "lowest_plasmon_eV": null, "interband_onset_eV": null, "reflectance_percent": {"450 nm": 54, "550 nm": 55, "633 nm": 58, "650 nm": 59}, "permittivity_at_633_nm": {"ε1": -5.6, "ε2": 16}, "interband_ε2": {"0.5 eV": 59, "0.75 eV": 32, "1 eV": 24, "1.25 eV": 20, "1.5 eV": 19, "2 eV": 15, "3 eV": 10, "5 eV": 4.9}, "plasmonic_quality_−ε1/ε2_at_633_nm": 0.35, "colour_CIELAB": {"L*": 80, "a*": 1, "b*": 2, "C*": 2}, "sunlight_absorbed_by_an_opaque_piece_percent": 35, "daylight_through_a_10_nm_film_percent": 28, "width_of_hyperbolic_range_eV": 0.0, "absorption_of_a_small_sphere_in_water_um2_per_um3": {"400 to 700 nm": 20, "700 to 1350 nm": 5.8}, "mean_interband_ε2_from_800_to_2500_nm": 28}, "ground_state": {"method": "r²SCAN", "program": "dft", "energy_above_hull_meV_per_atom": 40, "magnetic_order": "none"}, "notes_on_the_results": {"notes": ["The free electrons' plasma energy is 5.56 eV (6.6 along a, 4.7 along b and 5.2 along c). The plasmon is given for light polarised along a, where the crystal conducts best. That polarisation's ε₁ first rises through zero at 6.84 eV, but with an ε₂ of 2.9 that is too damped to count as a plasmon. With such a loss a zero counts only if its width is under a fifth of its energy, and this one's width is 5.33 eV. That polarisation has no plasmon up to 24 eV.", "For light polarised along a, the ε₂ of the transitions between bands is already over 1 at 0.3 eV, the lowest energy that is looked at, so no onset is given.", "The absorption of a small sphere of it in water has no strong, clear peak between 0.5 and 5 eV, but rises to 92 μm² per μm³ by 5 eV. The sphere's plasmon needs ε₁ near −3.5 and a small ε₂.", "From 6.45 eV to 6.83 eV, ε₁ is negative for one polarisation and positive for another. But to count as hyperbolic it has to be larger in size than ε₂ in both, and no such range is 0.05 eV wide. Within that stretch it comes nearest at 6.62 eV, where ε is −0.19 + 3.1i along a, 0.18 + 3.1i along b and 0.18 + 3.1i along c."]}, "run_times": {"this_property": ["r²SCAN single point with independent-particle optics (11 atoms, 405 k-points, 182 bands, k·p interpolation between the k-points): 7.2 min on 4 vCPUs (Intel Xeon)."]}}